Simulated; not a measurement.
{"series": "Responses to fields and strains: Fluorite oxides with 1 Ge on cation sites and 1 Ti on cation sites, in a cell of 32 formula units, stress-free", "what_changes": "the host", "about": "These values are gathered from the members' own records, and the series may have further members that aren't given here. A pair of members is compared in the methods that have both. The methods disagree on it if two put it in opposite orders, each by more than any stated margin, and it's otherwise too close to tell if one is within that margin. Signs are counted likewise. A percentage is null where the mean size is within the margin. Agreement between methods doesn't show that they're right.", "quantities": [{"quantity": "the polar phase's mean static permittivity", "methods_and_checks": ["DFT, for one domain at 0 K, from structures that the learned potential PET-MAD proposed. Each functional has its own relaxations. Against measurements, the static permittivity of stress-free cells in r²SCAN+rVV10 had errors of −31 to +145% (8 values) in HfO2 and its alloys and −11 to +27% (6 values) in ZrO2 and its alloys."], "members": [{"member": "Hf0.5Zr0.5O2", "r²SCAN+rVV10": 25.0, "r²SCAN": 26.1, "PBEsol": 26.4, "LDA": 24.4, "HSE06": 25.1}, {"member": "ZrO2", "r²SCAN+rVV10": 27.5, "r²SCAN": 28.3, "PBEsol": 28.8, "LDA": 26.5, "HSE06": 27.2}], "agreement": {"margin": 0.3, "all methods": {"on_each_member's_sign": {"agree": 2, "disagree": 0}, "on_each_pair's_order": {"agree": 1, "disagree": 0}}, "r²SCAN against r²SCAN+rVV10": {"on_each_member's_sign": {"agree": 2, "disagree": 0}, "on_each_pair's_order": {"agree": 1, "disagree": 0}, "mean_difference": 0.95, "mean_absolute_difference_as_percent_of_the_mean_size": 3.6, "mean_absolute_difference_in_changes_between_members_as_percent_of_their_mean_size": 12.0}, "PBEsol against r²SCAN+rVV10": {"on_each_member's_sign": {"agree": 2, "disagree": 0}, "on_each_pair's_order": {"agree": 1, "disagree": 0}, "mean_difference": 1.35, "mean_absolute_difference_as_percent_of_the_mean_size": 5.1, "mean_absolute_difference_in_changes_between_members_as_percent_of_their_mean_size": 4.0}, "LDA against r²SCAN+rVV10": {"on_each_member's_sign": {"agree": 2, "disagree": 0}, "on_each_pair's_order": {"agree": 1, "disagree": 0}, "mean_difference": -0.8, "mean_absolute_difference_as_percent_of_the_mean_size": 3.0, "mean_absolute_difference_in_changes_between_members_as_percent_of_their_mean_size": 16.0}, "HSE06 against r²SCAN+rVV10": {"on_each_member's_sign": {"agree": 2, "disagree": 0}, "on_each_pair's_order": {"agree": 1, "disagree": 0}, "mean_difference": -0.1, "mean_absolute_difference_as_percent_of_the_mean_size": 0.8, "mean_absolute_difference_in_changes_between_members_as_percent_of_their_mean_size": 16.0}}}, {"quantity": "the polar phase's e33, in C/m²", "methods_and_checks": ["DFT, for one domain at 0 K, from structures that the learned potential PET-MAD proposed. Each functional has its own relaxations. Signs are for an axis along the polarisation, as counted from the fluorite structure. This quantity wasn't checked against measurements in HfO2 or ZrO2."], "members": [{"member": "Hf0.5Zr0.5O2", "r²SCAN+rVV10": -1.86, "r²SCAN": -1.75, "PBEsol": -1.74, "LDA": -1.78, "HSE06": -1.71}, {"member": "ZrO2", "r²SCAN+rVV10": -2.04, "r²SCAN": -1.79, "PBEsol": -1.93, "LDA": -2.02, "HSE06": -1.69}], "agreement": {"margin": 0.015, "all methods": {"on_each_member's_sign": {"agree": 2, "disagree": 0}, "on_each_pair's_order": {"agree": 0, "disagree": 1}}, "r²SCAN against r²SCAN+rVV10": {"on_each_member's_sign": {"agree": 2, "disagree": 0}, "on_each_pair's_order": {"agree": 1, "disagree": 0}, "mean_difference": 0.18, "mean_absolute_difference_as_percent_of_the_mean_size": 9.2, "mean_absolute_difference_in_changes_between_members_as_percent_of_their_mean_size": 77.8}, "PBEsol against r²SCAN+rVV10": {"on_each_member's_sign": {"agree": 2, "disagree": 0}, "on_each_pair's_order": {"agree": 1, "disagree": 0}, "mean_difference": 0.115, "mean_absolute_difference_as_percent_of_the_mean_size": 5.9, "mean_absolute_difference_in_changes_between_members_as_percent_of_their_mean_size": 5.6}, "LDA against r²SCAN+rVV10": {"on_each_member's_sign": {"agree": 2, "disagree": 0}, "on_each_pair's_order": {"agree": 1, "disagree": 0}, "mean_difference": 0.05, "mean_absolute_difference_as_percent_of_the_mean_size": 2.6, "mean_absolute_difference_in_changes_between_members_as_percent_of_their_mean_size": 33.3}, "HSE06 against r²SCAN+rVV10": {"on_each_member's_sign": {"agree": 2, "disagree": 0}, "on_each_pair's_order": {"agree": 0, "disagree": 1}, "mean_difference": 0.25, "mean_absolute_difference_as_percent_of_the_mean_size": 12.8, "mean_absolute_difference_in_changes_between_members_as_percent_of_their_mean_size": 111.1}}}, {"quantity": "the polar phase's d33 with its plane clamped, in pm/V", "methods_and_checks": ["DFT, for one domain at 0 K, from structures that the learned potential PET-MAD proposed. Each functional has its own relaxations. Signs are for an axis along the polarisation, as counted from the fluorite structure. This quantity wasn't checked against measurements in HfO2 or ZrO2."], "members": [{"member": "Hf0.5Zr0.5O2", "r²SCAN+rVV10": -4.9, "r²SCAN": -4.61, "PBEsol": -4.76, "LDA": -4.62, "HSE06": -4.38}, {"member": "ZrO2", "r²SCAN+rVV10": -5.62, "r²SCAN": -4.79, "PBEsol": -5.49, "LDA": -5.47, "HSE06": -4.35}], "agreement": {"margin": 0.05, "all methods": {"on_each_member's_sign": {"agree": 2, "disagree": 0}, "on_each_pair's_order": {"agree": 0, "disagree": 0, "too_close_to_tell": 1}}, "r²SCAN against r²SCAN+rVV10": {"on_each_member's_sign": {"agree": 2, "disagree": 0}, "on_each_pair's_order": {"agree": 1, "disagree": 0}, "mean_difference": 0.56, "mean_absolute_difference_as_percent_of_the_mean_size": 10.6, "mean_absolute_difference_in_changes_between_members_as_percent_of_their_mean_size": 75.0}, "PBEsol against r²SCAN+rVV10": {"on_each_member's_sign": {"agree": 2, "disagree": 0}, "on_each_pair's_order": {"agree": 1, "disagree": 0}, "mean_difference": 0.135, "mean_absolute_difference_as_percent_of_the_mean_size": 2.6, "mean_absolute_difference_in_changes_between_members_as_percent_of_their_mean_size": 1.4}, "LDA against r²SCAN+rVV10": {"on_each_member's_sign": {"agree": 2, "disagree": 0}, "on_each_pair's_order": {"agree": 1, "disagree": 0}, "mean_difference": 0.215, "mean_absolute_difference_as_percent_of_the_mean_size": 4.1, "mean_absolute_difference_in_changes_between_members_as_percent_of_their_mean_size": 18.1}, "HSE06 against r²SCAN+rVV10": {"on_each_member's_sign": {"agree": 2, "disagree": 0}, "on_each_pair's_order": {"agree": 0, "disagree": 0, "too_close_to_tell": 1}, "mean_difference": 0.895, "mean_absolute_difference_as_percent_of_the_mean_size": 17.0, "mean_absolute_difference_in_changes_between_members_as_percent_of_their_mean_size": 104.2}}}, {"quantity": "the tetragonal phase's mean static permittivity", "methods_and_checks": ["DFT, for one domain at 0 K, from structures that the learned potential PET-MAD proposed. Each functional has its own relaxations. Against measurements, the static permittivity of stress-free cells in r²SCAN+rVV10 had errors of −31 to +145% (8 values) in HfO2 and its alloys and −11 to +27% (6 values) in ZrO2 and its alloys."], "members": [{"member": "Hf0.5Zr0.5O2", "note": "In HSE06 the tetragonal cell has distorted with the cell's own period, and only 73% of the Hf and Zr that could have eight bonds keep them. That can halve its permittivity. The other methods are in a less distorted form. In r²SCAN+rVV10 the tetragonal cell would deform if it were wholly free, so its permittivity is only that of a held cell. The other methods weren't tested for that.", "PBEsol": 64.1, "LDA": 42.7, "HSE06": 45.8}, {"member": "ZrO2", "note": "Its own record lists a doubt. In r²SCAN+rVV10 the tetragonal cell would deform if it were wholly free, so its permittivity is only that of a held cell. The other methods weren't tested for that.", "PBEsol": 48.2, "LDA": 37.3, "HSE06": 48.2}]}, {"quantity": "the monoclinic phase's mean static permittivity", "methods_and_checks": ["DFT, for one domain at 0 K, from structures that the learned potential PET-MAD proposed. Each functional has its own relaxations. Against measurements, the static permittivity of stress-free cells in r²SCAN+rVV10 had errors of −31 to +145% (8 values) in HfO2 and its alloys and −11 to +27% (6 values) in ZrO2 and its alloys."], "members": [{"member": "Hf0.5Zr0.5O2", "r²SCAN+rVV10": 19.3, "r²SCAN": 19.8, "PBEsol": 20.1, "LDA": 19.1, "HSE06": 19.2}, {"member": "ZrO2", "r²SCAN+rVV10": 20.5, "r²SCAN": 21.0, "PBEsol": 21.3, "LDA": 20.1, "HSE06": 20.2}], "agreement": {"margin": 0.2, "all methods": {"on_each_member's_sign": {"agree": 2, "disagree": 0}, "on_each_pair's_order": {"agree": 1, "disagree": 0}}, "r²SCAN against r²SCAN+rVV10": {"on_each_member's_sign": {"agree": 2, "disagree": 0}, "on_each_pair's_order": {"agree": 1, "disagree": 0}, "mean_difference": 0.5, "mean_absolute_difference_as_percent_of_the_mean_size": 2.5, "mean_absolute_difference_in_changes_between_members_as_percent_of_their_mean_size": 0.0}, "PBEsol against r²SCAN+rVV10": {"on_each_member's_sign": {"agree": 2, "disagree": 0}, "on_each_pair's_order": {"agree": 1, "disagree": 0}, "mean_difference": 0.8, "mean_absolute_difference_as_percent_of_the_mean_size": 4.0, "mean_absolute_difference_in_changes_between_members_as_percent_of_their_mean_size": 0.0}, "LDA against r²SCAN+rVV10": {"on_each_member's_sign": {"agree": 2, "disagree": 0}, "on_each_pair's_order": {"agree": 1, "disagree": 0}, "mean_difference": -0.3, "mean_absolute_difference_as_percent_of_the_mean_size": 1.5, "mean_absolute_difference_in_changes_between_members_as_percent_of_their_mean_size": 16.7}, "HSE06 against r²SCAN+rVV10": {"on_each_member's_sign": {"agree": 2, "disagree": 0}, "on_each_pair's_order": {"agree": 1, "disagree": 0}, "mean_difference": -0.2, "mean_absolute_difference_as_percent_of_the_mean_size": 1.0, "mean_absolute_difference_in_changes_between_members_as_percent_of_their_mean_size": 16.7}}}]}